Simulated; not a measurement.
{"formula": "Gd5Ir2", "space_group": "C2/c", "property": "magnetic ground state among collinear orders", "method": {"name": "r²SCAN", "program": "dft", "known_error": "On compounds whose moments are Gd's in our tests, it told rightly whether a magnet has a net moment or is an antiferromagnet in 74 of 88, and gave a net moment to 14 of the 68 antiferromagnets. Its competing phases and elements may have used any of our builds. Put on one zero, their energies agreed within 0.13 meV per atom in nine of ten, but about one magnetic run in fifty ended in another state."}, "notes": ["The moments are spins alone, and a site's is that within a sphere whose radius is about 0.4 of its atom's shortest bond.", "A label such as Gd1 counts that element's sites, in the structure's order.", "The values with spin–orbit coupling rest on a further run, with no atom moved and the spins started along c. All the others leave it out.", "r²SCAN can choose the wrong magnetic order in a metal."], "caution": "Some of these results are doubtful; see the notes after them.", "values": {"magnetic_order": "antiferromagnetic", "kind_of_order_is_decided_in_this_method": false, "net_moment_μB_per_formula_unit": 0.0, "site_moments_μB": {"Gd1": [7.17, -7.17], "Gd2": [7.19, -7.19], "Gd3": [7.15, -7.15], "Ir": [0.16, -0.16]}, "with_spin_orbit": {"sizes_of_spin_moments_μB": {"Gd": 7.14, "Ir": 0.16}}, "without_it_on_the_same_k_points": {"sizes_of_spin_moments_μB": {"Gd": 7.17, "Ir": 0.16}}, "list_of_orders": [{"order": "the ground state's order (spins opposed in none of the Gd1–Gd3 pairs at 3.52 Å, all of the Gd3–Gd3 pairs at 3.57 Å and all at 3.60 Å)", "energy_meV_per_magnetic_atom": -1.3}, {"order": "parallel spins", "energy_meV_per_magnetic_atom": 0}, {"order": "spins opposed in 1/4 of the Gd1–Gd3 pairs at 3.52 Å, half of the Gd3–Gd3 pairs at 3.57 Å and half at 3.60 Å", "energy_meV_per_magnetic_atom": 4.8}, {"order": "spins opposed in all of the Gd1–Gd3 pairs at 3.52 Å, all of the Gd3–Gd3 pairs at 3.57 Å and none at 3.60 Å", "energy_meV_per_magnetic_atom": 8.1}]}, "structure": {"cell": {"a": 16.251, "b": 6.543, "c": 7.175, "beta": 97.27}, "sites": [["Gd", "4e", 0, 0.0699, 0.25], ["Gd", "8f", 0.0931, 0.3896, 0.9184], ["Gd", "8f", 0.2167, 0.0703, 0.315], ["Ir", "8f", 0.1129, 0.2119, 0.575]], "relaxed_in": "r²SCAN", "starting_structure": "a calculated one from the Open Quantum Materials Database"}, "ground_state": {"method": "r²SCAN", "program": "dft", "energy_above_hull_meV_per_atom": 0}, "notes_on_the_results": {"notes": ["By their coarse meshes of k-points, the list's energies can be several meV off.", "The magnetic order is undecided, since the lowest states are too close to rank with confidence. One of them has a net moment of 38.0 μB per formula unit, and the values are for another. Spins are parallel out to 3.51 Å, and opposed in all of the Gd3–Gd3 pairs at 3.61 Å and in all of the Gd2–Gd3 pairs at 3.62 Å.", "This is the lowest state found from 79 collinear starts. The list's distances and energies, per Gd, are from rougher runs with fewer k-points, on the structure relaxed from parallel spins. With the two compared states relaxed and with the full k-points, this state lies 2.8 meV per Gd below parallel spins. The list leaves out further states, from +7.7 up."]}}